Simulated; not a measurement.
{"material": "P6/mmm NbAu₂(11-20) on Pm-3m Ti₃InN(100)", "family": "joints between two conductors", "design": {"substrate": "Ti3InN", "film": "NbAu2", "fit": 1}, "method": "One abrupt interface between two stoichiometric slabs in vacuum, at 0 K, with the film strained to the substrate. Indices are on the axes of each space group's standard setting. Each crystal was relaxed beforehand in r²SCAN+rVV10 in VASP. The learned potential PET-MAD ranked its faces and endings, and with D3 chose the arrangement, and but for magnetic metals and some other magnets set the film's thinning and inner displacements and each slab's far face, which DFT holds as they are. r²SCAN+rVV10 in our DFT code (PAW, 480 eV, dipole correction) relaxed up to 6 Å on each side of the interface, and the same atoms of each slab alone, for up to three pairs of endings. The values are those of the pair with the highest work of separation less the cost of its two cuts, which is the potential's less what the bare slabs gain in DFT.", "check_against_measurements": {"summary": "The works were compared with published values for 30 pairs. The 6 pairs of solid elements, whose values rest on estimated surface energies, were 0.27 J/m² off (root mean square), but the 24 of a metal on a carbide, nitride or boride, mostly measured as liquid drops and then raised by 28% (the median by which the solid metals' calculated surface energies exceed their liquids' measured surface tensions), were 1.3 J/m² too high on average, and their differences hardly beat predicting none (1.15 against 1.26 J/m²). The work functions of 41 faces, nearly all of elements, were 0.31 eV off, and 0.11 eV too low on average. Works between other compounds, and the distance, are unchecked. About a fifth of the library was added after this comparison: most of its magnets, ordered alloys and semimetals, every crystal of over 24 atoms, and those with Pr, Nd or a noble gas.", "properties": {"work of separation": {"bar": "missed, with an error in a change of 1.18 J/m², against a bar of 0.45 and 1.44 for predicting no change", "least_change_taken_as_resolved": "1.45 J/m²"}, "contact potential": {"bar": "missed, with an error in a change of 0.41 eV, against a bar of 0.30 and 0.82 for predicting no change", "least_change_taken_as_resolved": "0.45 eV"}}}, "warnings": ["Nothing tests how far the two crystals would react in time, or whether this interface could be grown. Other faces, endings or oxygen contents can give very different values."], "substrate": {"formula": "Ti3InN", "space_group": "Pm-3m", "lattice_lengths_A": [4.179, 4.179, 4.179], "face": "(100)", "cells_in_the_ending": 1, "outer_planes_before_relaxing": "Ti₂N, TiIn at 2.1 Å", "on_the_relaxed_bare_face": "each element's outermost atom lies at a depth of 0.0 Å for N, 0.3 Å for Ti and 2.2 Å for In", "bare_work_function_eV": 3.67}, "film": {"formula": "NbAu2", "space_group": "P6/mmm", "lattice_lengths_A": [4.65, 4.65, 2.733], "face": "(11-20)", "cells_in_the_ending": 1, "outer_planes_before_relaxing": "NbAu₂, NbAu₂ at 2.3 Å", "on_the_relaxed_bare_face": "each element's outermost atom lies at a depth of 0.0 Å for Au and 0.3 Å for Nb", "note": "The lattice lengths are the unstrained crystal's, and the bare levels the strained film's.", "bare_work_function_eV": 4.98}, "fit": "3 cells of NbAu₂(11-20) on 4 of Ti₃InN(100), with [0001] along [010], in 69.8 Å² and 105 atoms; the film is strained by +3.8% and +1.9% in the plane and −2.5% along its normal", "values": {"work_of_separation_J_per_m2": 3.58, "shortest_distance_across_A": 2.14, "contact_potential_eV": 1.31}, "standard_errors": {}, "definitions": {"work_of_separation_J_per_m2": "The energy to part the interface into two relaxed slabs, with the film still strained.", "shortest_distance_across_A": "The shortest distance between an atom of the substrate and one of the film.", "contact_potential_eV": "The film's work function less the substrate's, on the bare faces that join."}, "search": ["the learned potential PET-MAD, with D3's dispersion, relaxed 32 placings of 2 pairs of endings, and has a work of separation of 4.00 J/m² for this one", "Ti₃InN ends, before relaxing and in one cell of its face, in Ti₂N, TiIn at 2.1 Å", "NbAu₂ ends, before relaxing and in one cell of its face, in NbAu₂, NbAu₂ at 2.3 Å"], "other_endings": ["in the same DFT with Ti₃InN ending in TiIn, Ti₂N at 2.1 Å, which ranks 0.37 J/m² behind: contact potential +0.66 eV and work of separation 3.17 J/m², with a bare work function of 4.32 eV for Ti₃InN and Au–Ti nearest across (its joined cell's furthest atom, of Ti, moved 0.27 Å)"], "bonding": "shortest distance across 2.14 Å (Nb–N, the film's atom first); contacts within 1.17 times their covalent radii and 0.7 Å of both atoms' shortest: Nb–N 2.9 per nm² at 2.14 Å, Au–Ti 24.3 per nm² at 2.56–3.25 Å, Nb–Ti 4.3 per nm² at 2.65–2.79 Å", "structure": {"cell_A": [[8.357, 0.0, 0.0], [0.0, 8.357, 0.0], [0.0, 0.0, 35.84]], "symbols": "Ti In Ti Ti N Ti In Ti Ti N Ti In Ti Ti N Ti In Ti Ti N Ti In Ti Ti N Ti In Ti Ti N Ti In Ti Ti N Ti In Ti Ti N Ti In Ti Ti N Ti In Ti Ti N Ti In Ti Ti N Ti In Ti Ti N Nb Au Au Nb Au Au Nb Au Au Nb Au Au Nb Au Au Nb Au Au Nb Au Au Nb Au Au Nb Au Au Nb Au Au Nb Au Au Nb Au Au Nb Au Au Nb Au Au Nb Au Au", "substrate_atoms": 60, "positions_from_the_learned_potential_A": [[2.09, 2.09, 7.05], [8.36, 8.35, 6.86], [8.35, 2.09, 8.98], [2.09, 0.0, 8.98], [2.09, 2.09, 9.1], [2.09, 2.09, 11.14], [0.0, 0.0, 11.13], [8.34, 2.07, 13.2], [2.13, 8.35, 13.21], [2.07, 2.1, 13.17], [2.17, 2.06, 15.2], [8.36, 0.03, 15.28], [0.01, 2.03, 17.37], [2.27, 0.03, 17.51], [2.1, 2.11, 17.19], [2.09, 6.27, 7.05], [8.36, 4.18, 6.86], [8.35, 6.27, 8.98], [2.09, 4.18, 8.98], [2.09, 6.27, 9.1], [2.09, 6.27, 11.14], [0.0, 4.18, 11.13], [8.36, 6.29, 13.22], [2.11, 4.2, 13.22], [2.09, 6.27, 13.25], [2.12, 6.3, 15.35], [0.0, 4.18, 15.25], [8.34, 6.41, 17.34], [1.88, 4.13, 17.41], [2.06, 6.25, 17.44], [6.27, 2.09, 7.05], [4.18, 8.35, 6.86], [4.17, 2.09, 8.98], [6.27, 0.0, 8.98], [6.26, 2.09, 9.1], [6.27, 2.09, 11.14], [4.18, 0.0, 11.13], [4.17, 2.1, 13.18], [6.23, 8.35, 13.21], [6.26, 2.09, 13.17], [6.18, 2.07, 15.2], [4.18, 8.34, 15.34], [4.19, 2.31, 17.69], [6.1, 0.03, 17.5], [6.28, 2.11, 17.19], [6.27, 6.27, 7.05], [4.18, 4.18, 6.86], [4.17, 6.27, 8.98], [6.27, 4.18, 8.98], [6.26, 6.27, 9.1], [6.27, 6.27, 11.14], [4.18, 4.18, 11.13], [4.18, 6.26, 13.22], [6.25, 4.19, 13.22], [6.27, 6.27, 13.26], [6.24, 6.29, 15.36], [4.18, 4.18, 15.35], [4.17, 5.95, 17.72], [6.48, 4.13, 17.42], [6.27, 6.25, 17.45], [6.93, 6.79, 28.7], [5.54, 1.12, 28.98], [5.54, 4.09, 28.98], [6.93, 2.61, 26.72], [5.53, 5.41, 26.59], [5.54, 8.16, 26.59], [6.93, 6.78, 24.36], [5.53, 1.24, 24.36], [5.54, 3.97, 24.36], [6.96, 2.6, 22.04], [5.55, 5.4, 22.12], [5.58, 8.11, 22.21], [6.7, 6.52, 19.58], [5.58, 1.14, 19.92], [5.55, 3.91, 19.86], [4.14, 6.79, 28.7], [2.75, 1.12, 28.98], [2.75, 4.09, 28.98], [4.14, 2.61, 26.72], [2.74, 5.41, 26.59], [2.75, 8.16, 26.59], [4.14, 6.78, 24.36], [2.75, 1.24, 24.36], [2.75, 3.97, 24.36], [4.16, 2.6, 22.15], [2.73, 5.4, 22.12], [2.69, 8.12, 22.2], [4.15, 7.02, 20.11], [2.77, 1.17, 19.92], [2.85, 3.95, 19.84], [1.36, 6.79, 28.7], [8.32, 1.12, 28.98], [8.32, 4.09, 28.98], [1.36, 2.61, 26.72], [8.32, 5.41, 26.59], [8.32, 8.16, 26.59], [1.36, 6.78, 24.36], [8.32, 1.24, 24.36], [8.32, 3.97, 24.36], [1.37, 2.6, 22.03], [8.32, 5.31, 21.92], [8.32, 8.11, 22.06], [1.61, 6.51, 19.57], [0.0, 0.5, 19.44], [0.01, 3.87, 19.49]], "relaxed_positions_A": [[2.09, 2.09, 7.05], [8.36, 8.35, 6.86], [8.35, 2.09, 8.98], [2.09, 0.0, 8.98], [2.09, 2.09, 9.1], [2.09, 2.09, 11.14], [0.0, 0.0, 11.13], [8.36, 2.03, 13.22], [2.17, 8.36, 13.2], [2.09, 2.1, 13.2], [2.18, 2.08, 15.25], [8.36, 0.04, 15.28], [-0.0, 1.88, 17.43], [2.4, 0.03, 17.54], [2.07, 2.11, 17.25], [2.09, 6.27, 7.05], [8.36, 4.18, 6.86], [8.35, 6.27, 8.98], [2.09, 4.18, 8.98], [2.09, 6.27, 9.1], [2.09, 6.27, 11.14], [0.0, 4.18, 11.13], [8.36, 6.34, 13.27], [2.03, 4.2, 13.23], [2.09, 6.28, 13.25], [2.16, 6.29, 15.37], [-0.0, 4.19, 15.3], [8.35, 6.6, 17.37], [1.74, 4.14, 17.51], [2.07, 6.25, 17.48], [6.27, 2.09, 7.05], [4.18, 8.35, 6.86], [4.17, 2.09, 8.98], [6.27, 0.0, 8.98], [6.26, 2.09, 9.1], [6.27, 2.09, 11.14], [4.18, 0.0, 11.13], [4.18, 2.17, 13.18], [6.18, 8.36, 13.21], [6.27, 2.1, 13.2], [6.18, 2.08, 15.25], [4.18, 8.36, 15.31], [4.17, 2.43, 17.79], [5.95, 0.03, 17.54], [6.28, 2.11, 17.25], [6.27, 6.27, 7.05], [4.18, 4.18, 6.86], [4.17, 6.27, 8.98], [6.27, 4.18, 8.98], [6.26, 6.27, 9.1], [6.27, 6.27, 11.14], [4.18, 4.18, 11.13], [4.18, 6.19, 13.23], [6.33, 4.2, 13.23], [6.26, 6.28, 13.25], [6.19, 6.3, 15.38], [4.18, 4.18, 15.39], [4.18, 5.86, 17.76], [6.61, 4.14, 17.51], [6.28, 6.25, 17.48], [6.96, 6.71, 28.79], [5.57, 1.04, 29.07], [5.57, 4.01, 29.07], [6.96, 2.53, 26.82], [5.56, 5.33, 26.68], [5.57, 8.08, 26.68], [6.96, 6.7, 24.46], [5.56, 1.16, 24.46], [5.57, 3.89, 24.46], [6.94, 2.51, 22.1], [5.58, 5.32, 22.21], [5.61, 8.05, 22.29], [6.65, 6.49, 19.57], [5.56, 1.09, 19.99], [5.53, 3.88, 19.92], [4.17, 6.71, 28.79], [2.78, 1.04, 29.07], [2.78, 4.01, 29.07], [4.17, 2.53, 26.82], [2.77, 5.33, 26.68], [2.78, 8.08, 26.68], [4.17, 6.7, 24.46], [2.78, 1.16, 24.46], [2.78, 3.89, 24.46], [4.17, 2.5, 22.25], [2.76, 5.32, 22.21], [2.73, 8.05, 22.29], [4.17, 6.9, 20.19], [2.78, 1.09, 19.99], [2.82, 3.88, 19.92], [1.39, 6.71, 28.79], [8.35, 1.04, 29.07], [8.35, 4.01, 29.07], [1.38, 2.53, 26.82], [8.35, 5.33, 26.68], [8.35, 8.08, 26.68], [1.39, 6.7, 24.46], [8.35, 1.16, 24.46], [8.35, 3.89, 24.46], [1.4, 2.51, 22.1], [8.35, 5.25, 22.06], [8.35, 8.02, 22.19], [1.7, 6.49, 19.57], [-0.01, 0.57, 19.63], [-0.01, 3.75, 19.7]], "largest_force_eV_per_A": 0.059}, "run_times": ["structure search with the learned potential PET-MAD and D3 (105 atoms): 209 s on 16 vCPUs (AMD EPYC).", "r²SCAN+rVV10 relaxation of a slab in our DFT code, 5 runs (45 to 105 atoms): 35 to 615 s each on 16 vCPUs (AMD EPYC, Intel Xeon).", "r²SCAN+rVV10 single point of a slab in our DFT code, 5 runs (45 to 105 atoms): 22 to 232 s each on 16 vCPUs (AMD EPYC, Intel Xeon)."]}